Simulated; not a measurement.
{"material": "amorphous SiO₂/largely crystalline HfO₂ with an oxide layer of 50% Hg and 50% Zr", "family": "dipole layers between amorphous silica and largely crystalline hafnia", "design": {"dopant": "Zr", "codopant": "Hg", "share": 50}, "added_cations_1e14_per_cm2": {"Hg": 3.63, "Zr": 3.63}, "method": "Learned potentials made this structure. NEP89 quenched the two films, and PET-MAD relaxed them, and then, with every mass set to 25 u, melted the middle of the stack at 5000 K, held it at 3200 K for 4.5 ps, cooled it to 1400 K in 9 ps and then to 100 K, and relaxed it. r²SCAN at 500 eV (PAW, Γ point, dipole correction) then relaxed it for up to 12 steps, towards 0.12 eV/Å. Atoms tagged 0 stayed where the potentials put them, and those tagged 2 moved as one body. The undoped stacks' and crystalline oxides' values were calculated beforehand in the DFT code, with the same PAW files. A threshold shift is the vacuum step of a blank, which is the same stack with a layer of HfO₂, less this stack's.", "check_against_measurements": "This method missed its check: for six elements, differences between mean shifts were 0.32 V off, where 0.25 was allowed and predicting no change gives 0.44. That supports a large change's direction, and not its size. The other quantities are unchecked. No measured shift was compared for Hg. No measured shift was compared for Zr.", "limits": "There is no silicon channel, gate metal or fixed charge, and the layer was put at the interface by hand. The potentials have no explicit long-range electrostatics. PET-MAD's energies favour large dipoles more than r²SCAN's do, so it probably exaggerates differences between layers. The slab's free faces can set its gap. The melt's height is fixed by an assumed volume for each oxide, which the added thickness mostly repeats.", "note": "This is one small glass. Its step scatters from glass to glass by 0.6 to 1.2 V, depending on the layer, so only the mean of many is a prediction. A state's shares are as the DFT code divides it among the atoms, and another division would give other shares.", "zero_of_the_shifts": "The blank only adds HfO₂ to HfO₂, which should shift nothing, yet its vacuum step lies 0.26 ± 0.05 V from that of the stack with no layer, for an unknown cause. So the zero of these shifts is unsure by about that much, and those from the blank were mostly more negative than the measured ones.", "left_out_of_the_mean_because": "the gap was under 0.2 eV", "r2SCAN": {"vacuum_step_hafnia_less_silica_eV": -2.35, "slab_gap_eV": 0.017, "highest_filled_state_shares": {"Si": 0.05, "O": 0.95, "Hf": 0.0, "Zr": 0.0, "Hg": 0.0}, "lowest_empty_state_shares": {"Si": 0.01, "O": 0.43, "Hf": 0.01, "Zr": 0.02, "Hg": 0.52}, "threshold_shift_V": 1.103, "largest_force_left_eV_per_angstrom": 0.508, "dopants": {"Hg": {"effective_coordination_number": 2.3, "oxygen_bond_angstrom": 2.116, "share_of_its_oxygens_on_Si": 0.33, "share_of_its_oxygens_on_Hf": 0.67}, "Zr": {"effective_coordination_number": 5.3, "oxygen_bond_angstrom": 2.086, "share_of_its_oxygens_on_Si": 0.26, "share_of_its_oxygens_on_Hf": 0.68}}, "Si_O_Si_bridges": 43, "oxygens_on_one_Si": 10, "O_O_bonds": 0}, "structure_from_the_learned_potentials": {"cell_angstrom": [10.5, 10.5, 29.0], "elements": "Si O O O O O O Si O Si O O Si O Si Si O O O O O O O Si O Si Si Si O Si O O Si O Si O O O Si Si O O O O O O Si Si O O O O O O Si Si O O O O O Si Si O O O O Si O Si O Si Hf O O Hf O O Hf Hf Hf O O Hf O O Hf O O O O O O Hf Hf O O Hf O O O O O O O O Hf O O Hf O O Hf Hf O O Hf O O O O O O Hf O Hf O O O Hf O O O Hf Hf Hf Hf O O O O O Hf Hf Zr Zr Zr Hg O O Hg Hg O Zr O O O O O O O O Hg O", "tags": "11101010101011101001100101010110001111101001011000011100110100110100000121111222111222112121221211121112111222122122121122212111121221212121222211111111111111111111", "positions_angstrom": [[0.236, 5.004, 13.339], [2.228, 2.611, 11.964], [2.587, 4.647, 10.447], [4.388, 4.452, 6.186], [2.912, 8.964, 7.165], [7.135, 4.186, 6.119], [7.553, 4.098, 16.261], [8.097, 5.47, 6.495], [7.678, 2.248, 12.17], [2.338, 1.19, 5.931], [6.547, 1.142, 9.972], [5.652, 2.505, 7.564], [5.191, 7.804, 9.804], [2.099, 6.944, 11.32], [1.394, 7.786, 12.482], [0.326, 8.301, 8.556], [8.707, 10.438, 11.16], [5.387, 7.601, 8.164], [7.51, 8.94, 7.097], [6.45, 0.1, 12.535], [6.896, 6.015, 12.548], [2.685, 3.723, 7.898], [7.8, 0.941, 7.688], [1.437, 3.627, 10.958], [9.202, 10.196, 5.542], [7.359, 0.839, 11.39], [0.176, 9.542, 5.873], [3.043, 6.169, 10.263], [9.549, 5.746, 5.794], [3.66, 2.071, 11.36], [0.348, 8.93, 11.964], [5.148, 8.707, 5.902], [6.307, 1.23, 8.335], [0.181, 9.492, 7.487], [2.943, 8.442, 8.639], [6.202, 8.342, 10.968], [9.601, 8.385, 9.641], [4.639, 6.406, 10.535], [7.362, 5.127, 9.211], [5.132, 10.328, 6.158], [0.567, 6.605, 13.338], [1.743, 5.409, 5.958], [5.978, 4.854, 8.4], [2.901, 6.764, 8.777], [0.517, 6.892, 7.765], [3.405, 1.834, 9.754], [7.236, 7.166, 11.449], [0.481, 6.482, 6.191], [0.49, 7.967, 5.406], [2.345, 2.781, 5.473], [3.814, 0.568, 5.613], [4.029, 8.919, 9.774], [1.566, 8.796, 9.441], [0.292, 4.361, 11.832], [2.765, 4.144, 6.328], [6.256, 7.944, 6.833], [7.418, 6.55, 9.961], [8.537, 7.93, 12.006], [8.501, 5.274, 8.07], [4.834, 3.162, 11.599], [6.557, 0.323, 5.496], [7.849, 10.387, 6.426], [5.141, 0.488, 13.418], [3.972, 0.802, 12.325], [1.267, 0.123, 5.301], [1.008, 2.776, 9.637], [5.297, 0.058, 7.784], [2.272, 2.344, 8.644], [1.971, 1.234, 7.514], [5.749, 4.013, 7.01], [7.004, 6.656, 6.215], [9.446, 8.974, 11.146], [9.981, 2.137, 23.264], [4.582, 7.546, 19.147], [7.28, 3.404, 20.001], [0.809, 5.612, 19.638], [6.301, 4.176, 14.191], [3.583, 3.885, 23.69], [2.141, 7.384, 22.169], [4.732, 5.634, 23.257], [3.28, 3.763, 18.219], [6.798, 8.89, 17.909], [4.13, 9.292, 16.978], [9.979, 5.636, 23.272], [5.981, 5.635, 21.672], [6.023, 0.384, 23.638], [0.439, 2.159, 19.499], [9.991, 4.15, 19.201], [8.831, 7.387, 23.699], [9.438, 9.224, 18.016], [8.835, 0.393, 23.698], [1.858, 0.463, 19.917], [8.832, 3.884, 23.694], [4.73, 9.131, 23.262], [0.392, 9.208, 19.529], [0.731, 9.129, 21.687], [7.515, 5.626, 18.35], [6.535, 3.915, 12.128], [2.567, 0.742, 15.872], [0.774, 3.887, 23.637], [7.346, 7.734, 20.087], [6.853, 2.165, 17.783], [2.222, 5.614, 18.146], [3.259, 9.133, 21.875], [0.635, 9.256, 15.231], [1.209, 4.259, 14.401], [2.962, 7.566, 18.119], [8.51, 2.137, 21.875], [0.775, 0.386, 23.637], [7.396, 7.386, 22.165], [2.462, 7.391, 16.098], [3.583, 7.384, 23.689], [9.982, 9.135, 23.274], [8.175, 3.794, 18.285], [8.509, 9.138, 21.888], [3.255, 5.634, 21.873], [8.307, 0.393, 18.166], [0.738, 2.135, 21.681], [1.863, 3.833, 20.062], [7.12, 0.357, 19.874], [0.729, 5.639, 21.685], [3.262, 2.133, 21.88], [6.024, 3.891, 23.637], [5.705, 2.064, 19.517], [3.584, 0.382, 23.693], [5.768, 9.0, 19.645], [9.466, 2.038, 17.941], [1.852, 2.244, 18.025], [1.91, 7.476, 19.987], [7.397, 0.387, 22.17], [4.532, 3.653, 19.652], [8.508, 5.637, 21.884], [6.023, 7.381, 23.633], [8.266, 7.388, 18.291], [7.394, 3.887, 22.165], [3.049, 0.482, 18.081], [4.73, 2.134, 23.269], [10.013, 7.165, 19.312], [5.984, 2.141, 21.687], [4.55, 0.204, 19.479], [0.773, 7.386, 23.647], [5.984, 9.13, 21.68], [2.145, 3.884, 22.164], [2.146, 0.383, 22.166], [7.532, 5.701, 14.889], [6.061, 9.189, 15.974], [2.648, 9.249, 15.187], [1.884, 2.462, 15.045], [8.942, 6.623, 16.295], [7.502, 4.072, 10.388], [0.416, 6.975, 16.02], [9.855, 0.286, 14.979], [9.831, 0.428, 19.797], [5.752, 3.004, 16.002], [2.512, 8.493, 13.369], [9.174, 4.84, 13.843], [4.756, 9.725, 14.387], [5.365, 1.696, 14.494], [6.521, 7.376, 15.373], [4.361, 4.26, 16.55], [7.556, 0.001, 16.156], [4.398, 1.978, 17.655], [9.013, 2.584, 14.295], [1.785, 9.25, 18.043]]}, "structure_after_r2SCAN": {"cell_angstrom": [10.5, 10.5, 29.0], "elements": "Si O O O O O O Si O Si O O Si O Si Si O O O O O O O Si O Si Si Si O Si O O Si O Si O O O Si Si O O O O O O Si Si O O O O O O Si Si O O O O O Si Si O O O O Si O Si O Si Hf O O Hf O O Hf Hf Hf O O Hf O O Hf O O O O O O Hf Hf O O Hf O O O O O O O O Hf O O Hf O O Hf Hf O O Hf O O O O O O Hf O Hf O O O Hf O O O Hf Hf Hf Hf O O O O O Hf Hf Zr Zr Zr Hg O O Hg Hg O Zr O O O O O O O O Hg O", "tags": "11101010101011101001100101010110001111101001011000011100110100110100000121111222111222112121221211121112111222122122121122212111121221212121222211111111111111111111", "positions_angstrom": [[-0.024, 4.843, 13.15], [2.279, 2.602, 11.936], [2.593, 4.548, 10.363], [4.388, 4.452, 6.186], [2.911, 8.978, 7.108], [7.135, 4.186, 6.119], [7.831, 3.522, 15.776], [8.097, 5.47, 6.495], [7.778, 2.182, 12.212], [2.338, 1.19, 5.931], [6.583, 1.179, 9.964], [5.652, 2.505, 7.564], [5.128, 7.775, 9.792], [1.795, 6.773, 10.989], [1.302, 7.584, 12.268], [0.326, 8.301, 8.556], [8.774, 10.429, 11.099], [5.387, 7.601, 8.164], [7.51, 8.94, 7.097], [6.502, 0.024, 12.396], [6.803, 6.002, 12.552], [2.685, 3.723, 7.898], [7.8, 0.941, 7.688], [1.436, 3.551, 10.896], [9.202, 10.196, 5.542], [7.433, 0.823, 11.322], [0.176, 9.542, 5.873], [2.962, 6.089, 10.103], [9.549, 5.746, 5.794], [3.702, 2.076, 11.284], [0.317, 8.831, 11.9], [5.148, 8.707, 5.902], [6.307, 1.23, 8.335], [0.181, 9.492, 7.487], [2.939, 8.438, 8.584], [6.123, 8.288, 10.973], [9.579, 8.331, 9.609], [4.516, 6.395, 10.509], [7.366, 5.106, 9.203], [5.132, 10.328, 6.158], [0.48, 6.406, 13.139], [1.743, 5.409, 5.958], [5.978, 4.854, 8.4], [2.921, 6.756, 8.638], [0.517, 6.892, 7.765], [3.455, 1.862, 9.693], [7.175, 7.147, 11.461], [0.481, 6.482, 6.191], [0.49, 7.967, 5.406], [2.345, 2.781, 5.473], [3.814, 0.568, 5.613], [4.003, 8.918, 9.729], [1.58, 8.816, 9.395], [0.203, 4.204, 11.678], [2.765, 4.144, 6.328], [6.256, 7.944, 6.833], [7.405, 6.506, 9.996], [8.463, 7.954, 11.998], [8.501, 5.274, 8.07], [4.925, 3.084, 11.606], [6.557, 0.323, 5.496], [7.849, 10.387, 6.426], [5.114, 0.33, 13.15], [3.958, 0.699, 12.101], [1.267, 0.123, 5.301], [0.989, 2.669, 9.614], [5.297, 0.058, 7.784], [2.272, 2.344, 8.644], [1.971, 1.234, 7.514], [5.749, 4.013, 7.01], [7.004, 6.656, 6.215], [9.418, 8.924, 11.099], [9.906, 1.936, 22.829], [4.573, 7.394, 18.688], [7.176, 3.309, 19.559], [0.73, 5.43, 19.212], [6.158, 4.116, 14.132], [3.508, 3.685, 23.256], [2.065, 7.184, 21.734], [4.656, 5.433, 22.822], [3.223, 3.584, 17.838], [6.814, 8.967, 17.522], [4.118, 9.168, 16.556], [9.904, 5.435, 22.838], [5.906, 5.434, 21.237], [5.948, 0.183, 23.204], [0.408, 1.975, 19.084], [9.898, 3.985, 18.8], [8.756, 7.186, 23.265], [9.396, 9.057, 17.542], [8.759, 0.192, 23.264], [1.776, 0.261, 19.46], [8.757, 3.684, 23.26], [4.654, 8.931, 22.828], [0.356, 8.993, 19.083], [0.655, 8.929, 21.253], [7.489, 5.433, 17.354], [6.619, 3.885, 12.114], [2.496, 0.533, 15.458], [0.699, 3.687, 23.202], [7.278, 7.486, 19.565], [6.813, 1.91, 17.449], [2.168, 5.42, 17.748], [3.183, 8.932, 21.44], [0.704, 9.084, 14.646], [0.776, 4.02, 14.327], [2.931, 7.349, 17.724], [8.435, 1.936, 21.44], [0.699, 0.185, 23.202], [7.321, 7.186, 21.731], [2.572, 7.18, 15.705], [3.507, 7.183, 23.255], [9.906, 8.935, 22.84], [8.148, 3.589, 17.879], [8.434, 8.938, 21.453], [3.18, 5.434, 21.439], [8.279, 0.233, 17.912], [0.662, 1.934, 21.247], [1.764, 3.634, 19.621], [7.061, 0.19, 19.555], [0.654, 5.438, 21.251], [3.186, 1.932, 21.446], [5.948, 3.69, 23.203], [5.614, 1.892, 19.157], [3.508, 0.182, 23.259], [5.718, 8.859, 19.234], [9.431, 1.87, 17.557], [1.788, 2.056, 17.588], [1.815, 7.293, 19.547], [7.322, 0.186, 21.736], [4.421, 3.438, 19.305], [8.433, 5.437, 21.45], [5.947, 7.18, 23.198], [8.181, 7.259, 17.782], [7.319, 3.687, 21.731], [2.985, 0.299, 17.647], [4.654, 1.934, 22.835], [9.918, 6.95, 18.78], [5.908, 1.94, 21.252], [4.491, 0.024, 19.044], [0.698, 7.186, 23.212], [5.908, 8.93, 21.246], [2.07, 3.683, 21.73], [2.071, 0.182, 21.732], [7.506, 5.55, 14.863], [5.998, 9.102, 15.612], [2.695, 9.042, 14.762], [1.627, 2.213, 14.744], [9.069, 6.596, 15.799], [7.518, 4.018, 10.356], [0.56, 6.736, 15.636], [9.474, -0.588, 14.936], [9.763, 0.211, 19.384], [5.693, 2.802, 15.733], [2.596, 8.132, 13.028], [8.894, 4.749, 13.501], [4.735, 9.48, 13.988], [5.309, 1.432, 14.332], [6.492, 7.309, 15.257], [4.446, 4.185, 16.344], [7.613, -0.025, 15.62], [4.329, 1.811, 17.237], [8.874, 2.189, 14.344], [1.752, 9.037, 17.597]]}, "run_times": ["melt and quench of 2 cells with the learned potential PET-MAD, 64 runs (164 atoms): 2,432 to 6,068 s each on 4 vCPUs (AMD EPYC, Intel Xeon).", "r²SCAN relaxation, 117 runs (164 atoms): 139 to 2,108 s each on 16 vCPUs (AMD EPYC, Intel Xeon).", "HSE06 single point, 2 runs (164 atoms): 415 to 482 s each on 16 vCPUs (AMD EPYC)."]}